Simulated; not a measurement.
{"formula": "Li2AgPaSe4", "space_group": "P2/m", "property": "band gap", "method": {"name": "HSE06, without phonons or spin–orbit coupling, but for the values that name the coupling", "program": "dft", "known_error": "In our three tests on gaps that end in an empty f level, HSE06 without spin–orbit coupling lay 0 to 1.1 eV above the measured optical gap."}, "notes": ["HSE06's band edges were sought on its k-mesh, at points where the ground state's bands lie at or near their edges, and where its own levels pointed to a narrower gap. So a place that symmetry doesn't fix is usually taken from those bands, and is only rough.", "The change that spin–orbit coupling makes to the gap is from HSE06 made self-consistent with it.", "Coordinates of k are in the reciprocal axes of the conventional cell.", "The remaining notes are on the crystal's structure and ground state.", "Few compounds of Pa have been made, so a missing competing phase is likelier than usual.", "The ground state's two gaps alone don't show whether spin–orbit coupling has inverted the bands."], "structure": {"cell": {"a": 6.654, "b": 4.139, "c": 6.836, "beta": 107.91}, "sites": [["Li", "1a", 0, 0, 0], ["Li", "1e", 0.5, 0.5, 0], ["Ag", "1f", 0, 0.5, 0.5], ["Pa", "1g", 0.5, 0, 0.5], ["Se", "2m", 0.2586, 0, 0.7534], ["Se", "2n", 0.2606, 0.5, 0.2493]], "relaxed_in": "r²SCAN", "starting_structure": "a calculated one from the Alexandria database"}, "values": {"band_gap_eV": 1.12, "gap_type": "indirect, but nearly direct", "valence_top_at": "zone-boundary point k = (0.5, 0.5, −0.5)", "conduction_bottom_at": "near k = (0.4, 0.37, −0.35)", "least_direct_gap_eV": 1.14, "least_direct_gap_at": "zone-boundary point k = (0.5, 0.5, −0.5)", "band_gap_with_spin_orbit_eV": 0.99, "gap_type_with_spin_orbit": "direct, or nearly so", "least_direct_gap_with_spin_orbit_eV": 0.99}, "ground_state": {"method": "r²SCAN", "program": "dft", "energy_above_hull_meV_per_atom": 35, "band_gap_eV": 0.35, "band_gap_with_spin_orbit_eV": 0.18, "magnetic_order": "none"}, "notes_on_the_results": {"notes": ["At their nearest, the two edges' k-points lie 0.24 Å⁻¹ apart."]}, "run_times": {"this_property": ["HSE06 single point with band energies, 2 runs (8 atoms): 1.7 min (54 k-points, bands at 8 k-points) and 1.8 min (80 k-points, bands at 6 k-points) on 16 vCPUs.", "HSE06+SOC single point (8 atoms, 54 k-points): 9.2 min on 16 vCPUs (Intel Xeon).", "HSE06+SOC single point with band energies (8 atoms, 54 k-points, bands at 5 k-points): 10 min on 16 vCPUs (Intel Xeon).", "Together these used 6.1 vCPU-hours."]}}